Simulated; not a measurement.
{"formula": "Ga2GeBr8", "space_group": "C2/m", "property": "effective masses", "method": {"name": "r²SCAN+rVV10 without spin–orbit coupling or phonons, as the bare bands' conductivity masses, averaged over each edge's carriers at 300 K", "program": "The DFT code and BoltzTraP2 26.3.1", "known_error": "In our tests against HSE06 with spin–orbit coupling, r²SCAN's mean masses were 8% off for the electrons of 12 semiconductors and 13% off for the holes of nine, which were mostly too light."}, "notes": ["A carrier's mass is the harmonic mean over directions.", "The distance to the next band is the least at one k-point, among the states within 0.1 eV of the edge.", "Coordinates of k are in the reciprocal axes of the conventional cell.", "The remaining notes are on the crystal's structure and ground state.", "The gap of a halide in r²SCAN+rVV10 is typically 25 to 35% too narrow, by our tests."], "caution": "The crystal's structure or ground state is in some doubt; see the notes after the results.", "structure": {"cell": {"a": 13.557, "b": 8.05, "c": 6.405, "beta": 93.86}, "sites": [["Ga", "4i", 0.1803, 0, 0.6263], ["Ge", "2a", 0, 0, 0], ["Br", "4i", 0.1776, 0, 0.2581], ["Br", "4i", 0.3423, 0, 0.7517], ["Br", "8j", 0.0905, 0.2304, 0.7455]], "relaxed_in": "r²SCAN+rVV10", "starting_structure": "a calculated one from the Open Quantum Materials Database"}, "values": {"electron_mass_mₑ": 0.72, "electron_masses_by_direction_mₑ": {"at 15° from the normal to the bc plane": 0.45, "along b": 0.75, "at 15° from c": 1.7}, "electron_density_of_states_mass_mₑ": 1.3, "effective_density_of_conduction_states_at_300_K_per_cm3": 3.8e+19, "conduction_bottom_at": "near k = (0, 0, 0.27)", "distance_to_the_next_conduction_band_eV": 0.43, "hole_mass_mₑ": 2.6, "hole_masses_by_direction_mₑ": {"at 6° from the normal to the bc plane": 1.5, "along b": 3.8, "at 6° from c": 5.0}, "hole_density_of_states_mass_mₑ": 3.8, "effective_density_of_valence_states_at_300_K_per_cm3": 1.8e+20, "valence_top_at": "near k = (1, 0.25, −0.5)", "distance_to_the_next_valence_band_eV": 0.51}, "ground_state": {"method": "r²SCAN+rVV10", "program": "dft", "energy_above_hull_meV_per_atom": 12, "magnetic_order": "none"}, "notes_on_the_results": {"notes": ["The remaining notes are on the crystal's structure and ground state.", "The crystal's relaxation moved far from the starting structure.", "The crystal lies 12 meV per atom above another structure of this formula, one from Alexandria in space group C2/c."]}, "run_times": {"this_property": ["r²SCAN+rVV10 single point with band energies, 5 runs (11 atoms, 30 k-points): from 6 s (bands at 48 k-points) to 20 s (bands at 320 k-points) on 16 vCPUs (AMD EPYC), summing to 58 s.", "r²SCAN+rVV10 single point with band energies, 2 runs (11 atoms, 30 k-points): 8 s (bands at 17 k-points) and 8 s (bands at 1 k-point) on 4 vCPUs.", "BoltzTraP2, band interpolation and Boltzmann transport (11 atoms, 3 bands, 554 irreducible k-points): 16 s on 4 vCPUs (Intel Xeon).", "Together these used 18 vCPU-minutes."]}}